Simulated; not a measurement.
{"fragment": "CH3NC(CH3)NC", "formula": "C4H6N2", "face": "Ni(111)", "about": "Part of a network of reactions for the thermal atomic layer deposition of Ni on itself. The slab was cut from the crystal at rev-vdW-DF2's lattice (a = 3.497 Å), and is 6.1 Å thick, with its lowest 50% of atoms held. It's a magnet in rev-vdW-DF2, with up to 0.7 μB on an atom, and the learned potentials that proposed its structures take no spin. In rev-vdW-DF2's tests of this slab with Cl, CO and an adatom, a finer k-mesh than the energies' moved an energy of adsorption by up to 0.01 eV (0.8%), a wider cell (where the site was the same) by 0.007 eV (0.4%), and more held layers by 0.01 eV (0.6%), where the percentages are of those energies' mean size. r²SCAN+rVV10 makes the clean slab a stronger magnet than rev-vdW-DF2 does (0.81 μB an atom against 0.65), and can stand apart on it: counted from CH₄ and H₂, it puts a C atom 0.48 eV higher, against at most 0.13 on the pure metals without spin.", "method": "Plane-wave PAW DFT. rev-vdW-DF2 made the structures and vibrations, from starts that learned potentials proposed, and r²SCAN+rVV10, optB88-vdW and RPBE are single points on those structures. optB88-vdW is close kin to rev-vdW-DF2, so their agreement shows little, and RPBE has no dispersion, so it binds large fragments too weakly. A star marks what is adsorbed. Each fragment is alone in its cell on a clean face, where a film that grows is crowded and rough. Energies are electronic, with no zero-point energy unless they say so. The slab is Ni64, with its lowest 32 atoms held, in a cell of 0.85 nm² by 25 Å, with a dipole correction. Its k-mesh is 2×2 shifted for structures and 3×3 shifted for energies, which are extrapolated from a Gaussian smearing of 0.2 eV. Each energy had a search for lower electronic states. rev-vdW-DF2's also tested for a magnet, and the other methods have spin only where it found one. Free molecules and solids were relaxed in rev-vdW-DF2 too, in cells and meshes of their own, and each method has one cutoff for them and the slab. Atoms count as bonded within 1.22 times the sum of their covalent radii plus 0.1 Å, and hollows of different stacking aren't told apart. Wavenumbers are with the slab held still, so by the reduced mass the stretch of a bond to one of its atoms is too low, by up to about half where that atom is much the lighter.", "search": "The learned potential PET-MAD relaxed 112 starts, which were made by docking it at random sites. It then tried 96 changes to the lowest. Another learned potential relaxed 144 more starts. DFT relaxed 2 of the proposed structures.", "known_errors": ["Against 9 binding energies of H, O and small molecules on Ru, Rh and Ir, derived from measurements, the mean absolute error was 0.33 eV (29% of the mean size) in rev-vdW-DF2, 0.49 (43%) in r²SCAN+rVV10, 0.33 (29%) in optB88-vdW and 0.29 (25%) in RPBE. In rev-vdW-DF2, all of them were too strong. RPBE's error is mostly that of NH₃ and two alkanes, which it binds too weakly or not at all. In rev-vdW-DF2, 7 differences between them of over 0.2 eV (0.61 on average) were 25% off, and 100% had the right sign. So rev-vdW-DF2 missed our pass mark (0.2 eV and 25%, with differences under 50% off and 85% right in sign). Trends between faces are barely tested. No measured case had a halogen, a precursor or a large ligand, or was on Mo or a compound.", "A random 75 early fragments were searched again, about three times as hard and from another seed. In rev-vdW-DF2 that found a state over 0.1 eV lower (3% of a mean formation energy) in 6 of them, by at most 0.8 eV. The larger ones among them had had about 50 to 65 starts on PET-MAD, where later ones have 112."], "formation_energy_eV": {"reaction": "4 CH4(g) + 2 NH3(g) → CH3NC(CH3)NC* + 8 H2(g)", "rev-vdW-DF2": 4.15, "r²SCAN+rVV10": 4.86, "optB88-vdW": 4.04, "RPBE": 6.04, "range": "2.00 eV, 42% of their mean size (0.82 eV without RPBE)", "signs": "agree"}, "in_rev-vdW-DF2": {"bonded": "C to 3 Ni; N to 1 Ni", "bonds_to_the_slab_Å": {"C1–Ni(s)": [1.89, 1.89, 1.89], "N8–Ni(s)": [1.94]}, "own_bonds_Å": {"C1–N2": 1.28, "N2–C3": 1.35, "C3–C4": 1.51, "C3–N8": 1.33, "N8–C9": 1.46}, "bader_charge_e": -0.5, "bader_charges_e": {"C1": 0.28, "N2": -1.23, "C3": 1.04, "C4": 0.03, "N8": -1.07, "C9": 0.31}, "work_function_eV": {"clean": 5.33, "with_it": 4.23}, "d_band_centre_of_the_bonded_atoms_when_clean_eV": -1.46, "moment_of_the_cell_μB": {"clean": 41.45, "with_it": 39.93}, "largest_move_of_a_slab_atom_Å": 0.27, "wavenumbers_cm-1": "55 57 106 122 167 206 217 286 301 374 376 423 545 567 604 804 973 1009 1064 1070 1105 1282 1349 1363 1408 1413 1434 1446 1461 1510 2886 2926 2954 3007 3020 3068", "poses_and_their_eV_above_it_on_the_structures_mesh": [["C to 3 Ni; N to 1 Ni", 0.0], ["C to 3 Ni; N to 1 Ni", 0.02]], "structure_Å": "C1 0.00 0.00 1.24; N2 0.00 -0.34 2.48; C3 0.01 -1.60 2.98; C4 0.00 -1.66 4.49; H5 -0.88 -2.21 4.87; H6 0.90 -2.16 4.88; H7 -0.03 -0.64 4.88; N8 0.02 -2.67 2.21; C9 0.03 -3.99 2.84; H10 -0.88 -4.55 2.56; H11 0.10 -3.95 3.94; H12 0.89 -4.57 2.47; Ni(s) -1.28 -0.59 -0.01; Ni(s) 1.28 -0.59 -0.01; Ni(s) 0.00 1.53 0.13; Ni(s) 0.00 -2.72 0.27"}, "run_times": ["a search for a fragment's poses with the learned potential PET-MAD (76 atoms): 743 s on 16 vCPUs (AMD EPYC).", "relaxations with a learned potential, and not DFT (76 atoms): 37 s on one shared H100.", "rev-vdW-DF2 relaxation of a slab, 3 runs (64 to 76 atoms): 78 to 1,058 s each on 16 vCPUs (AMD EPYC, Intel Xeon).", "rev-vdW-DF2 single point on a slab, with a search for lower electronic states, 3 runs (64 to 76 atoms): 123 to 237 s each on 16 vCPUs (AMD EPYC).", "r²SCAN+rVV10 single point on a slab, with a search for lower electronic states, 2 runs (64 to 76 atoms): 550 to 859 s each on 16 vCPUs (AMD EPYC).", "optB88-vdW single point on a slab, with a search for lower electronic states, 2 runs (64 to 76 atoms): 198 to 463 s each on 16 vCPUs (AMD EPYC, Intel Xeon).", "RPBE single point on a slab, with a search for lower electronic states, 2 runs (64 to 76 atoms): 187 to 208 s each on 16 vCPUs (AMD EPYC, Intel Xeon).", "rev-vdW-DF2 force constants of an adsorbate by finite differences in the DFT code, 2 runs (76 atoms): 714 to 1,434 s each on 16 vCPUs (AMD EPYC, Intel Xeon)."]}